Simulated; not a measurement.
{"formula": "USnSe3", "space_group": "P2_1/m", "property": "electric field gradients and quadrupole couplings", "method": {"name": "r²SCAN+rVV10", "program": "dft", "known_error": "In our tests on 74 crystals, none a known magnet or with a U, 83 quadrupole couplings lay typically 10% from the measured ones, but small ones can be far off, and in four salts with nearly degenerate d orbitals Fe's Mössbauer splittings were mostly 1.6 to 3 times too large."}, "notes": ["The gradients are for atoms at rest. Vzz is the tensor's principal value of largest size. A site's number counts its element's sites in the structure's order.", "Spin–orbit coupling is left out, which can move the gradients at and beside U and Sn. In our tests it moved some heavy elements' by next to nothing, and Bi's in Bi₂Se₃ by over half.", "The gradients are those of the magnetic state, whose order, uneven filling of the orbitals or slight distortion can give a site a gradient or an asymmetry that the structure's symmetry forbids. Where it makes a site's atoms differ, the largest is given.", "The remaining notes are on the crystal's structure and ground state.", "A partly filled 5f shell has several states in r²SCAN, and a calculation can end in one that is up to 0.1 eV per atom above the lowest, with another gap and another ranking of the magnetic orders.", "The ground state's moments on uranium are the spins alone, without the orbital moments that spin–orbit coupling brings. The real moments on uranium, and their order, may be quite different, or they may vanish.", "r²SCAN puts the filled 5f levels of uranium too high and the empty ones too low, so the real gap may be much wider than r²SCAN's.", "r²SCAN+rVV10 can choose the wrong magnetic order, or give one to a crystal that really has none."], "caution": "The crystal's structure or ground state is in some doubt; see the notes after the results.", "structure": {"cell": {"a": 8.231, "b": 4.002, "c": 8.8, "beta": 112.54}, "sites": [["U", "2e", 0.023, 0.25, 0.2386], ["Sn", "2e", 0.5727, 0.25, 0.3037], ["Se", "2e", 0.1535, 0.25, 0.61], ["Se", "2e", 0.1784, 0.25, 0.9894], ["Se", "2e", 0.6912, 0.25, 0.6427]], "relaxed_in": "r²SCAN+rVV10", "starting_structure": "a calculated one from the Alexandria database"}, "values": {"sites": {"U": {"Vzz_1e21_V_per_m2": null}, "Sn": {"Vzz_1e21_V_per_m2": -8.55, "asymmetry": 0.11}, "Se1": {"Vzz_1e21_V_per_m2": -10.8, "asymmetry": 0.21, "Vzz_axis": "at 88° to its shortest bond (to Sn)"}, "Se2": {"Vzz_1e21_V_per_m2": 3.66, "asymmetry": 0.55, "Vzz_axis": "at 53° to its shortest bond (to U)"}, "Se3": {"Vzz_1e21_V_per_m2": 6.74, "asymmetry": 0.58, "Vzz_axis": "towards a neighbouring Sn"}}}, "ground_state": {"method": "r²SCAN+rVV10", "program": "dft", "energy_above_hull_meV_per_atom": 38, "magnetic_order": "ferromagnetic", "kind_of_order_is_decided_in_this_method": false}, "notes_on_the_results": {"notes": ["In 10²¹ V/m², Vzz comes out as −15.6 (asymmetry 0.71) at U. That isn't given as a value, since the f shell may be partly filled, and this calculation can't be relied on for which of its orbitals are filled.", "By Löwdin's projections, Se1's p orbital along the axis of Vzz holds 1.54 electrons, and the two across it 1.45 each on average; Se2's p orbital along the axis of Vzz holds 1.48 electrons, and the two across it 1.48 each on average; Se3's p orbital along the axis of Vzz holds 1.43 electrons, and the two across it 1.52 each on average. These counts move charge from anions to cations, so they compare only between sites with like neighbours, and to about 0.03 electron. In our tests an imbalance of under 0.2 electron followed the gradient poorly.", "The remaining notes are on the crystal's structure and ground state.", "The magnetic order is undecided, since the states that were compared may fill their orbitals differently.", "An earlier run with moments ended about 21 meV per atom below the ground state that is given, in a state of the electrons that the final runs didn't find again. So the crystal's energy is probably too high by about that, and the differences between its magnetic orders are in doubt."]}, "run_times": {"this_property": ["r²SCAN+rVV10 single point with electric field gradients (10 atoms, 144 k-points, spin-polarised): 61 s on 16 vCPUs (Intel Xeon).", "r²SCAN+rVV10 single point (10 atoms, 144 k-points, spin-polarised): 1.8 min on 16 vCPUs (Intel Xeon).", "Together these used 45 vCPU-minutes."]}}